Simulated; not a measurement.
{"formula": "La3Co7Pd2", "space_group": "R-3m", "property": "Bader charges", "method": {"name": "r²SCAN, with Bader's analysis of the density", "program": "our DFT code", "known_error": "In our tests on over 100 crystals, our DFT code's and VASP's mean charges of an element differed by 0.01 e in the median, and by about 0.3 e at most, in perchlorates, where our DFT code's match a calculation with all the electrons."}, "notes": ["Sites are numbered by element in the order of the structure's list, and are given only where an element's atoms differ by 0.05 e or more.", "A Bader charge is not an oxidation state: in a salt it's usually smaller, and in an alloy it also counts how the atoms share the space.", "Our own script averages the atoms' charges, and gives any maximum of the density on a bond between two like atoms of a non-metal or metalloid to those atoms.", "Electrons between the atoms, as in an electride, count as an atom's unless the density has a maximum there.", "The remaining notes are on the crystal's structure and ground state.", "r²SCAN puts the magnetic metals Cr, Fe and Co too low in energy beside many of their compounds, so one that has been made can seem unstable, most of all where that element is among its competing phases.", "r²SCAN can give a metal moments that are too large, or that the real one lacks, and can choose the wrong order."], "caution": "The crystal's structure or ground state is in some doubt; see the notes after the results.", "structure": {"cell": {"a": 5.062, "c": 27.008}, "sites": [["La", "3a", 0, 0, 0], ["La", "6c", 0, 0, 0.1385], ["Co", "3b", 0, 0, 0.5], ["Co", "18h", 0.1684, 0.8316, 0.2512], ["Pd", "6c", 0, 0, 0.3323]], "relaxed_in": "r²SCAN", "starting_structure": "a guess, made by putting other elements into a known structure and scaling its cell"}, "values": {"mean_charges_e": {"La": 1.23, "Co": -0.34, "Pd": -0.67}, "charges_of_unlike_sites_e": {"La1": 1.48, "La2": 1.1, "Co1": -0.43, "Co2": -0.32}, "mean_basin_volumes_Å3": {"La": 20.1, "Co": 15.0, "Pd": 17.4}}, "ground_state": {"method": "r²SCAN", "program": "our DFT code", "energy_above_hull_meV_per_atom": 196, "magnetic_order": "ferrimagnetic", "kind_of_order_is_decided_in_this_method": false}, "notes_on_the_results": {"notes": ["The remaining notes are on the crystal's structure and ground state.", "The magnetic order is undecided, since most of the net moment is that of Co spins, alone or in chains or layers, on which the other spins' couplings largely cancel, and no order was obtained that differs only in that these alternate.", "In its magnetic order, a distortion shifts atoms by up to 0.01 Å, which is averaged out in the structure that is given."]}, "run_times": {"this_property": ["Our DFT code, r²SCAN single point with Bader charges (12 atoms, 500 k-points, spin-polarised): 57 s on 16 vCPUs (AMD EPYC)."]}}